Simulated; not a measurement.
{"formula": "Mg3PN", "space_group": "R-3c", "property": "elastic stiffness", "method": {"name": "r²SCAN, from the stresses under small strains with the atoms relaxed, at 0 K", "program": "dft", "known_error": "In our tests of r²SCAN on semiconductors and insulators without moments, the bulk modulus was typically 6% from the measured one (167 crystals), and the shear modulus 4%, mostly too high (57)."}, "notes": ["The remaining notes are on the crystal's structure and ground state.", "The gap in r²SCAN is typically 20 to 30% too narrow, by our tests."], "caution": "Some of these results are doubtful; see the notes after them.", "values": {"bulk_modulus_GPa": null, "shear_modulus_GPa": null, "young_modulus_GPa": null, "poisson_ratio": null, "elastically_stable": null, "elastic_constants_GPa": null, "density_g_per_cm3": 2.72}, "structure": {"cell": {"a": 5.902, "c": 14.311}, "sites": [["Mg", "18e", 0.4481, 0, 0.25], ["P", "6a", 0, 0, 0.25], ["N", "6b", 0, 0, 0]], "relaxed_in": "r²SCAN", "starting_structure": "a calculated one from the Alexandria database"}, "ground_state": {"method": "r²SCAN", "program": "dft", "energy_above_hull_meV_per_atom": 0, "magnetic_order": "none"}, "notes_on_the_results": {"notes": ["A strain of about 1% moves atoms by up to 0.21 Å, too far for the stresses to be taken as linear in it, so there are no reliable elastic constants. The crystal is very soft along that motion, or unstable. Atoms of the site Mg move furthest, one of them roughly along [21−1], under the strain ε₃ = +1%, ε₄ = +0.7%, ε₅ = −1.3% (x along a and y in the plane of a and b).", "A linear fit to the stresses all the same gives, in GPa, C₁₁ = 155, C₁₂ = 87.1, C₁₃ = 38.8, C₃₃ = 200, C₄₄ = 68.4, C₁₄ = 35.5 (atoms relaxed under strains of about 1%, x along a and y in the plane of a and b). Hill's mean of those gives a bulk modulus of 93.3 GPa and a shear modulus of 40.9 GPa. These numbers may be far off, and don't count as results."]}, "run_times": {"this_property": ["r²SCAN relaxation in a fixed cell for the elastic constants, 4 runs (10 atoms, 5×5×5 k-mesh, 7 steps): 12 to 13 s each on 16 vCPUs (AMD EPYC), summing to 49 s."]}}